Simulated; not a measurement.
{"formula": "Ag2MoI4O14", "space_group": "C2/c", "property": "relaxed structure and ground state", "method": {"name": "r²SCAN+D4", "program": "dft", "in_general": "The crystal is relaxed with density functional theory in a plane-wave PAW code, using r²SCAN+D4, with spin. That is r²SCAN, a meta-GGA functional, with the D4 correction for dispersion forces. DFT starts from a learned potential's guess (PET-MAD or PET-OMat) where that lies near the starting structure, and from the starting structure too where the guess goes far. A few collinear magnetic orders are tried wherever a moment survives, and the relaxation keeps the starting symmetry unless such an order lowers it. All this is at 0 K, for perfectly ordered crystals, without zero-point energy, spin–orbit coupling or a Hubbard U. D4 adds an attraction between pairs of atoms, whose strength goes by their elements, their numbers of neighbours and their estimated charges, and a term for triples. For many elements the pairs' strength can change abruptly with the number of neighbours, which put steps of up to 40 meV per atom in the energies of their measured crystals as we scaled the cells. Such steps turned up with Be, Na, Mg, K, Ca, Cr, Mn, Fe, Co, Ni, Rb, Sr, Tc, Ru, Pd, In, Sn, Cs, Ba, Eu, Re, Os, Tl and Pb, though seldom with some of them. Smaller ones, of up to about 7 meV per atom, also turned up with some of the other elements, most often Mo and W."}, "structure": {"cell": {"a": 12.497, "b": 5.635, "c": 17.385, "beta": 99.35}, "sites": [["Ag", "8f", 0.1781, -0.0054, 0.4632], ["Mo", "4e", 0, 0.9305, 0.25], ["I", "8f", 0.0428, 0.4165, 0.5894], ["I", "8f", 0.2143, 0.5059, 0.8259], ["O", "8f", 0.0147, 0.1478, 0.8596], ["O", "8f", 0.0501, 0.3063, 0.9984], ["O", "8f", 0.1102, 0.117, 0.2546], ["O", "8f", 0.1146, 0.3685, 0.7483], ["O", "8f", 0.1245, 0.3914, 0.3915], ["O", "8f", 0.1616, 0.2547, 0.5691], ["O", "8f", 0.2335, 0.2578, 0.1223]], "relaxed_in": "r²SCAN+D4", "starting_structure": "a measured one from the Crystallography Open Database", "before_relaxation": {"space_group": "C2/c", "cell": {"a": 12.629, "b": 5.703, "c": 17.521, "beta": 99.78}, "sites": [["Ag", "8f", 0.1768, 0.0036, 0.461], ["Mo", "4e", 0, 0.9341, 0.25], ["I", "8f", 0.0413, 0.3962, 0.5886], ["I", "8f", 0.213, 0.4908, 0.8254], ["O", "8f", 0.0134, 0.1367, 0.8604], ["O", "8f", 0.0485, 0.3008, 0.9992], ["O", "8f", 0.1087, 0.1181, 0.2569], ["O", "8f", 0.1119, 0.3606, 0.7482], ["O", "8f", 0.127, 0.4086, 0.3911], ["O", "8f", 0.1612, 0.2468, 0.571], ["O", "8f", 0.2321, 0.2707, 0.1258]]}}, "values": {"volume_Å3_per_atom": 14.38, "density_g_per_cm3": 5.74, "formation_energy_eV_per_atom": -0.666, "band_gap_eV": 2.09, "least_direct_gap_eV": 2.21, "magnetic_order": "none"}, "measured": ["Measured at an unlisted temperature: a = 12.629 Å, b = 5.703 Å, c = 17.521 Å and β = 99.78° (Sun et al., Dalton Transactions, 2009; COD 7024506). The relaxed volume is 2.9% smaller. In the measured cell, the relaxed fractional coordinates put every atom within 0.12 Å of its measured place."], "notes_on_the_results": {"notes": ["Relaxed Ag₂MoI₄O₁₄: space group C2/c, 42 atoms in the primitive cell, 14.38 Å³ per atom, 5.74 g/cm³", "Neighbours: Ag has 6 O at 2.39 to 2.62 Å [1 more O at 3.09 Å]. Mo has 6 O (2 at 1.72, 2 at 1.94 and 2 at 2.22 Å, the nearest two 105° apart) [MoO₆ octahedron, uneven bonds, angles 77 to 105°]. I1 has 5 O (3 at 1.82 to 1.95 and 2 at 2.24 to 2.42 Å). I2 has 3 O (1 at 1.80, 1 at 1.82 and 1 at 1.85 Å) [IO₃ trigonal pyramid]. O1 has 1 Mo at 1.94 Å, 1 I at 1.95 Å (Mo–O–I 130°) and 1 Ag at 2.62 Å. O2 and O5 have 2 I (1 at 1.82 to 1.87 and 1 at 2.24 to 2.42 Å) and 1 Ag at 2.48 to 2.59 Å. O3 has 1 Mo at 1.72 Å. O4 has 1 I at 1.85 Å and 1 Mo at 2.22 Å (I–O–Mo 132°). O6 has 1 I at 1.82 Å and 2 Ag at 2.39 and 2.59 Å. O7 has 1 I at 1.80 Å and 1 Ag at 2.40 Å (I–O–Ag 127°). The shortest Ag–Ag distance is 3.42 Å.", "Formation energy: −0.666 eV per atom, from fcc Ag (space group Fm-3m), bcc Mo (space group Im-3m), solid I₂ (space group Cmce) and O₂ molecules.", "Magnetism: no moments survive from a start with parallel spins.", "Band gap (r²SCAN+D4): 2.09 eV, indirect, from the zone-boundary point k = (1, 0, 0) to a point near k = (0, 0.47, 0). The least direct gap is 2.21 eV, at a point near k = (0.76, 0, −0.07). Here k is in the reciprocal axes of the conventional cell."]}, "run_times": {"this_calculation": ["The learned potential PET-MAD, first guess at the structure, which DFT may not use (42 atoms): 20 s on 4 vCPUs (AMD EPYC).", "r²SCAN+D4 single point (42 atoms, 15 k-points, spin-polarised): 13 s on 16 vCPUs (AMD EPYC).", "r²SCAN+D4 relaxation, 2 runs (42 atoms): 26 s (15 k-points, 13 steps) and 51 s (80 k-points, 2 steps) on 16 vCPUs.", "r²SCAN+D4 single point with band energies, 3 runs (42 atoms, 15 k-points): from 15 s (bands at 30 k-points) to 22 s (bands at 64 k-points) on 16 vCPUs (AMD EPYC), summing to 57 s.", "Together these used 41 vCPU-minutes."]}}